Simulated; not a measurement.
{"formula": "Zr2RuAl3", "space_group": "R-3m", "property": "electric field gradients and quadrupole couplings", "method": {"name": "r²SCAN", "program": "dft", "known_error": "In our tests on 74 crystals, 83 quadrupole couplings of various elements lay typically 10% from the measured ones, and within 25% four times in five, though small ones can be far off."}, "notes": ["The gradients are for atoms at rest. Vzz is the tensor's principal value of largest size. A coupling is the size of eQVzz/h, for the isotope's tabulated quadrupole moment Q (Stone, IAEA, INDC(NDS)-0833, 2021)."], "caution": "Some of these results are doubtful; see the notes after them.", "structure": {"cell": {"a": 5.276, "c": 12.753}, "sites": [["Zr", "6c", 0, 0, 0.3712], ["Ru", "3a", 0, 0, 0], ["Al", "9d", 0.5, 0, 0.5]], "relaxed_in": "r²SCAN", "starting_structure": "a calculated one from the Alexandria database"}, "values": {"sites": {"Zr": {"Vzz_1e21_V_per_m2": 0.96, "asymmetry": 0.0, "isotope": "91Zr", "quadrupole_coupling_size_MHz": 4.11, "highest_NQR_line_MHz": 1.23}, "Ru": {"Vzz_1e21_V_per_m2": 4.42, "asymmetry": 0.0, "isotope": "101Ru", "quadrupole_coupling_size_MHz": 49.2, "highest_NQR_line_MHz": 14.8}, "Al": {"Vzz_1e21_V_per_m2": -1.95, "asymmetry": 0.05, "Vzz_axis": "at 21° to its shortest bond (to Ru)", "isotope": "27Al", "quadrupole_coupling_size_MHz": 6.92, "highest_NQR_line_MHz": 2.07}}}, "ground_state": {"method": "r²SCAN", "program": "dft", "energy_above_hull_meV_per_atom": 24, "magnetic_order": "none", "kind_of_order_is_decided_in_this_method": false}, "notes_on_the_results": {"notes": ["Among the atoms of Al, Vzz lies along 3 different directions.", "By Löwdin's projections, Al's p orbital along the axis of Vzz holds 0.90 electrons, and the two across it 0.77 each on average. These counts move charge from anions to cations, so they compare only between sites with like neighbours, and to about 0.03 electron. In our tests an imbalance of under 0.2 electron followed the gradient poorly.", "At Zr and Ru, a coarser mesh of k-points may change the gradient by up to a quarter, or by 0.04 × 10²¹ V/m² where it is small.", "The remaining notes are on the crystal's structure and ground state.", "Another structure of this formula, one from OQMD in space group P6_3/mmc, lies 20 meV per atom below the crystal.", "The magnetic order is undecided, since the lowest states are too close to rank with confidence."]}, "run_times": {"this_property": ["r²SCAN single point with electric field gradients (6 atoms, 16×16×16 k-mesh): 7 s on 16 vCPUs (AMD EPYC).", "r²SCAN single point with electric field gradients (6 atoms, 12×12×12 k-mesh): 11 s on 4 vCPUs (AMD EPYC).", "r²SCAN single point (6 atoms, 1,024 k-points): 9 s on 4 vCPUs (AMD EPYC).", "Together these used 3.2 vCPU-minutes."]}}